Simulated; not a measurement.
{"material": "PdCu₃ on In₂AsP(110)", "family": "metallic compounds on III–V and II–VI semiconductors", "design": {"semiconductor": "In2AsP", "face": "(110)", "contact": "PdCu3"}, "name": "PdCu₃ on In₂AsP(110)", "semiconductor": "In2AsP", "semiconductor_face": "(110)", "contact": "PdCu3", "contact_structure": "relaxed from COD 5910109", "contact_space_group": "Pm-3m", "spin": "none, so any magnetic order is left out", "terminating_element": null, "segregated_element": null, "method": "Periodic cells of alternating semiconductor and contact, each with two interfaces and its own orientation of the contact, which takes the strain. The learned potential PET-MAD chose each cell's endings and arrangement. Our DFT code then relaxed all but the semiconductor's middle in r²SCAN (PAW, 480 eV). A barrier joins r²SCAN's Fermi level to the bulk's HSE06 band edges through the electrostatic potential in that middle, with spin–orbit coupling in the valence edge. It and the interface energy are means of the cell's two interfaces. The interface energy is against the bulk semiconductor and the strained contact, whose strain energy is the learned potential's, at the chemical potentials given, which are in the middle of any range that is left free, and against the pure element for any added atoms. That with no reservoir has each cell at the potentials that favour it least, of those that the two crystals allow with the difference between the two mixed elements held as given. A relaxation has settled once its forces are under 0.12 eV/Å and the next step promises under 0.03 eV, or once they are under 0.35 eV/Å and two steps have gained under 0.03 eV.", "check_against_measurements": {"summary": "This method failed its comparison with measurements on such contacts. Against 47 published barriers of cleanly laid contacts on III–V crystals, nearly all pure metals and two on an antimony-covered face, it was 0.30 eV off (root mean square), and 0.19 eV too low on average. The difference between two contacts on one crystal was 0.22 eV off, which is worse than the 0.17 eV of predicting none, though the difference between two semiconductors under one metal did beat that. These compounds, the ordered alloys and interface energies are unchecked. So these values are this method's, and aren't known to be a real contact's.", "properties": {}}, "notes": ["arsenic's chemical potential is against its layers as r²SCAN relaxed them, which lie much further apart than in grey arsenic", "every interface is clean and at 0 K; the search lets the outer 3 to 4 Å of each crystal mix, which for a reactive metal can take up most or all of the contact, as that may be only 11 Å thick", "the search is short and can miss the lowest arrangement, and the barriers have no image lowering or band bending", "the k-mesh is shifted to leave out the zone's centre, so states at a band's very edge aren't sampled; a negative barrier means that the Fermi level lies in the band, and its size is rough", "VASP supplied the band edges' small steps from the k-mesh to the true extrema, and the spin–orbit shift", "the two mixed elements' chemical potentials differ as the energies of formation of InAs and InP do, or as nearly as the contact allows", "In₂AsP is an ordered crystal, which stands for the alloy with equal parts"], "caution": "Some of these results are doubtful; see the notes after them.", "electron_barrier_eV": 0.01, "hole_barrier_eV": 0.74, "hse06_band_gap_eV": 0.75, "interface_energy_J_per_m2": 0.58, "interface_energy_with_no_reservoir_J_per_m2": 0.74, "values_are": "means over the cells", "cells_without_a_result": 0, "barrier_standard_error_eV": 0.1, "barrier_standard_error_is": "from the 0.14 eV by which such a contact's cells usually scatter", "chemical_potentials_against_the_elements_eV": {"In": -0.37, "As": -0.39, "P": -0.37, "Pd": -0.2, "Cu": -0.07}, "cells": [{"contact_face": "(110)", "contact_strains_percent": [0.2, 0.1], "area_angstrom2": 76.5, "formula": "As21Cu64In44P21Pd25", "electron_barrier_eV": 0.03, "hole_barrier_eV": 0.72, "interface_energy_J_per_m2": 0.63, "rough_electron_barriers_at_the_semiconductors_upper_and_lower_faces_from_the_field_in_its_middle_eV": [0.08, -0.03], "k_mesh": [4, 4, 1], "largest_force_eV_per_angstrom": 0.028, "relaxation_settled": true, "thickest_mixed_layer_angstrom": 2.0, "contact_atoms": 89, "contact_atoms_over_3.6_angstrom_from_the_semiconductors": 54, "structure_from_the_learned_potential": {"lattice_angstrom": [[4.248, 6.001, 0.0], [-8.496, 6.001, 0.0], [0.338, 3.677, 44.322]], "species": ["Pd", "Cu", "Cu", "Cu", "Pd", "Pd", "Pd", "Cu", "Cu", "Cu", "Cu", "Cu", "Cu", "Cu", "Cu", "Cu", "Cu", "Cu", "Cu", "Pd", "Pd", "Pd", "In", "Pd", "As", "Cu", "As", "In", "In", "Pd", "As", "In", "In", "P", "In", "P", "P", "In", "As", "In", "As", "As", "In", "In", "P", "P", "In", "In", "P", "In", "As", "As", "As", "In", "In", "In", "In", "P", "In", "P", "In", "P", "As", "As", "As", "In", "In", "In", "In", "P", "In", "P", "In", "P", "As", "As", "As", "In", "In", "In", "In", "P", "In", "P", "In", "P", "In", "As", "In", "As", "In", "As", "In", "P", "In", "P", "P", "In", "In", "As", "As", "In", "As", "In", "P", "In", "In", "Pd", "Cu", "P", "In", "P", "Pd", "In", "Pd", "Pd", "Cu", "Cu", "Cu", "Cu", "Cu", "Cu", "Cu", "Cu", "Cu", "Cu", "Cu", "Cu", "Cu", "Pd", "Cu", "Pd", "Pd", "Pd", "Cu", "Cu", "Cu", "Cu", "Cu", "Cu", "Cu", "Cu", "Cu", "Cu", "Cu", "Cu", "Cu", "Pd", "Pd", "Pd", "Pd", "Cu", "Cu", "Cu", "Cu", "Cu", "Cu", "Cu", "Cu", "Cu", "Cu", "Cu", "Cu", "Pd", "Pd", "Pd", "Pd", "Cu", "Cu", "Cu", "Cu", "Cu", "Cu", "Cu", "Cu"], "cartesian_positions_angstrom": [[-4.035, 11.081, -18.454], [-1.887, 9.588, -18.407], [-4.008, 6.6, -18.403], [2.331, 6.578, -18.4], [0.224, 8.074, -18.383], [-6.145, 8.101, -18.402], [-1.906, 5.091, -18.378], [0.196, 3.563, -18.361], [-6.129, 5.824, -17.214], [2.283, 4.366, -17.163], [-3.997, 4.333, -17.146], [-3.924, 8.824, -17.149], [0.19, 5.793, -17.134], [0.147, 1.328, -17.121], [-1.892, 2.81, -17.088], [-1.889, 7.376, -17.05], [-4.096, 11.036, -15.97], [0.16, 8.146, -15.743], [-1.92, 5.012, -15.732], [-1.824, 9.772, -15.73], [-3.956, 6.539, -15.728], [2.231, 6.558, -15.726], [-6.06, 8.058, -15.662], [0.214, 3.526, -15.535], [0.057, 5.914, -14.627], [0.224, 1.012, -14.546], [-4.078, 4.474, -14.335], [-1.906, 2.682, -14.04], [-2.698, 8.093, -13.979], [-6.036, 5.987, -13.71], [-4.178, 10.581, -13.69], [1.705, 3.768, -13.241], [0.158, 6.049, -11.799], [-6.34, 7.614, -11.765], [-4.241, 5.894, -11.699], [-2.092, 1.677, -11.663], [-2.102, 7.32, -11.644], [0.02, 0.219, -11.558], [0.057, 4.543, -9.596], [-2.16, 8.892, -9.588], [-4.224, 10.514, -9.563], [-4.295, 4.45, -9.54], [-6.336, 8.954, -9.515], [-2.092, 3.037, -9.511], [-2.131, 7.482, -7.442], [-2.104, 1.516, -7.443], [0.018, 6.065, -7.432], [-4.257, 6.044, -7.426], [-6.369, 7.49, -7.424], [0.004, 0.046, -7.418], [-4.248, 4.501, -5.309], [-4.248, 10.502, -5.309], [0.0, 4.501, -5.309], [-2.124, 8.954, -5.309], [-6.372, 8.954, -5.309], [-2.124, 2.953, -5.309], [-4.248, 6.048, -3.186], [-2.124, 7.501, -3.186], [0.0, 0.047, -3.186], [-6.372, 7.501, -3.186], [0.0, 6.048, -3.186], [-2.124, 1.5, -3.186], [-4.248, 4.501, -1.062], [-4.248, 10.502, -1.062], [0.0, 4.501, -1.062], [-2.124, 8.954, -1.062], [-6.372, 8.954, -1.062], [-2.124, 2.953, -1.062], [-4.248, 6.048, 1.062], [-2.124, 7.501, 1.062], [0.0, 0.047, 1.062], [-6.372, 7.501, 1.062], [0.0, 6.048, 1.062], [-2.124, 1.5, 1.062], [-4.248, 4.501, 3.186], [-4.248, 10.502, 3.186], [0.0, 4.501, 3.186], [-2.124, 8.954, 3.186], [-6.372, 8.954, 3.186], [-2.124, 2.953, 3.186], [-4.248, 6.048, 5.309], [-2.124, 7.501, 5.309], [0.0, 0.047, 5.309], [-6.372, 7.501, 5.309], [0.0, 6.048, 5.309], [-2.124, 1.5, 5.309], [-6.357, 8.996, 7.36], [-4.226, 10.5, 7.405], [-2.139, 2.973, 7.428], [-0.008, 4.517, 7.442], [-2.135, 8.915, 7.48], [-4.267, 4.488, 7.485], [0.038, 0.144, 9.428], [-6.283, 7.482, 9.41], [-0.034, 6.145, 9.512], [-2.121, 1.518, 9.57], [-2.196, 7.498, 9.675], [-4.242, 5.93, 9.706], [-6.287, 9.12, 11.327], [-0.022, 4.447, 11.503], [-4.175, 10.682, 11.577], [-2.142, 2.881, 11.756], [-4.32, 4.316, 11.896], [-2.265, 8.811, 11.947], [-5.846, 7.438, 13.28], [0.212, 0.519, 13.484], [0.542, 5.082, 13.942], [-3.602, 7.665, 14.067], [-5.813, 9.443, 14.294], [-1.777, 2.202, 14.351], [-4.269, 4.983, 14.514], [-1.621, 6.534, 14.624], [0.418, 2.706, 15.353], [-3.589, 10.231, 15.405], [2.706, 5.82, 15.405], [-1.442, 8.784, 15.448], [0.623, 7.324, 15.478], [-1.717, 4.331, 15.496], [-5.84, 7.201, 15.581], [0.561, 4.982, 16.817], [-5.907, 9.514, 16.825], [-3.674, 7.901, 16.847], [-5.71, 5.033, 16.866], [-3.69, 3.566, 16.875], [-1.575, 2.033, 16.878], [-1.584, 6.501, 16.894], [-7.949, 6.554, 16.89], [0.547, 2.765, 18.1], [2.674, 5.757, 18.108], [-3.701, 10.246, 18.117], [-1.566, 8.764, 18.13], [0.562, 7.261, 18.124], [-5.811, 7.271, 18.132], [-1.564, 4.271, 18.15], [-3.679, 5.763, 18.161], [-7.936, 6.501, 19.435], [-3.692, 3.507, 19.44], [-5.814, 9.517, 19.425], [-1.565, 6.52, 19.45], [-5.82, 5.015, 19.437], [-1.567, 2.009, 19.43], [-3.688, 8.009, 19.433], [0.562, 5.02, 19.424], [-3.69, 10.259, 20.725], [0.557, 7.263, 20.731], [-5.812, 7.262, 20.73], [-1.565, 4.261, 20.74], [-1.565, 8.766, 20.74], [2.685, 5.762, 20.724], [-3.692, 5.758, 20.754], [0.561, 2.761, 20.699], [-5.815, 5.011, 22.035], [-1.568, 2.014, 22.017], [-3.69, 8.013, 22.029], [0.556, 5.014, 22.015], [-3.69, 3.509, 22.037], [-7.936, 6.513, 22.013], [-1.568, 6.517, 22.041], [-5.813, 9.512, 22.014], [-1.566, 8.763, 23.338], [2.68, 5.763, 23.313], [-3.692, 5.759, 23.34], [0.557, 2.763, 23.285], [0.555, 7.259, 23.333], [-3.687, 10.262, 23.319], [-1.562, 4.266, 23.329], [-5.813, 7.262, 23.323], [-3.693, 3.505, 24.626], [-7.941, 6.514, 24.587], [-1.571, 6.517, 24.637], [-5.816, 9.524, 24.586], [-1.573, 2.009, 24.597], [-5.81, 5.013, 24.637], [0.563, 5.016, 24.613], [-3.688, 8.01, 24.622]]}, "structure_relaxed_in_r2scan": {"lattice_angstrom": [[4.248, 6.001, 0.0], [-8.496, 6.001, 0.0], [0.345, 3.683, 44.34]], "species": ["Pd", "Cu", "Cu", "Cu", "Pd", "Pd", "Pd", "Cu", "Cu", "Cu", "Cu", "Cu", "Cu", "Cu", "Cu", "Cu", "Cu", "Cu", "Cu", "Pd", "Pd", "Pd", "In", "Pd", "As", "Cu", "As", "In", "In", "Pd", "As", "In", "In", "P", "In", "P", "P", "In", "As", "In", "As", "As", "In", "In", "P", "P", "In", "In", "P", "In", "As", "As", "As", "In", "In", "In", "In", "P", "In", "P", "In", "P", "As", "As", "As", "In", "In", "In", "In", "P", "In", "P", "In", "P", "As", "As", "As", "In", "In", "In", "In", "P", "In", "P", "In", "P", "In", "As", "In", "As", "In", "As", "In", "P", "In", "P", "P", "In", "In", "As", "As", "In", "As", "In", "P", "In", "In", "Pd", "Cu", "P", "In", "P", "Pd", "In", "Pd", "Pd", "Cu", "Cu", "Cu", "Cu", "Cu", "Cu", "Cu", "Cu", "Cu", "Cu", "Cu", "Cu", "Cu", "Pd", "Cu", "Pd", "Pd", "Pd", "Cu", "Cu", "Cu", "Cu", "Cu", "Cu", "Cu", "Cu", "Cu", "Cu", "Cu", "Cu", "Cu", "Pd", "Pd", "Pd", "Pd", "Cu", "Cu", "Cu", "Cu", "Cu", "Cu", "Cu", "Cu", "Cu", "Cu", "Cu", "Cu", "Pd", "Pd", "Pd", "Pd", "Cu", "Cu", "Cu", "Cu", "Cu", "Cu", "Cu", "Cu"], "cartesian_positions_angstrom": [[-4.042, 11.071, -18.466], [-1.895, 9.575, -18.425], [-4.014, 6.589, -18.429], [2.328, 6.569, -18.423], [0.216, 8.054, -18.405], [-6.151, 8.093, -18.407], [-1.91, 5.082, -18.402], [0.196, 3.56, -18.385], [-6.131, 5.808, -17.251], [2.284, 4.357, -17.181], [-4.004, 4.318, -17.19], [-3.922, 8.819, -17.154], [0.187, 5.776, -17.146], [0.14, 1.316, -17.151], [-1.895, 2.797, -17.11], [-1.906, 7.373, -17.071], [-4.075, 11.04, -15.982], [0.15, 8.12, -15.78], [-1.923, 5.004, -15.757], [-1.812, 9.779, -15.751], [-3.97, 6.5, -15.771], [2.238, 6.548, -15.746], [-6.049, 8.046, -15.671], [0.208, 3.493, -15.577], [0.07, 5.872, -14.632], [0.224, 1.006, -14.568], [-4.087, 4.446, -14.31], [-1.912, 2.684, -14.05], [-2.731, 8.092, -14.021], [-6.004, 6.02, -13.688], [-4.166, 10.606, -13.676], [1.707, 3.757, -13.268], [0.145, 6.069, -11.809], [-6.341, 7.638, -11.724], [-4.239, 5.877, -11.697], [-2.104, 1.693, -11.65], [-2.124, 7.338, -11.648], [0.013, 0.25, -11.566], [0.055, 4.554, -9.597], [-2.174, 8.896, -9.59], [-4.23, 10.531, -9.569], [-4.303, 4.448, -9.522], [-6.339, 8.955, -9.502], [-2.092, 3.044, -9.5], [-2.131, 7.491, -7.434], [-2.103, 1.518, -7.43], [0.017, 6.062, -7.442], [-4.257, 6.046, -7.428], [-6.369, 7.497, -7.403], [0.008, 0.041, -7.426], [-4.248, 4.501, -5.309], [-4.248, 10.502, -5.309], [0.0, 4.501, -5.309], [-2.124, 8.954, -5.309], [-6.372, 8.954, -5.309], [-2.124, 2.953, -5.309], [-4.248, 6.048, -3.186], [-2.124, 7.501, -3.186], [0.0, 0.047, -3.186], [-6.372, 7.501, -3.186], [0.0, 6.048, -3.186], [-2.124, 1.5, -3.186], [-4.248, 4.501, -1.062], [-4.248, 10.502, -1.062], [0.0, 4.501, -1.062], [-2.124, 8.954, -1.062], [-6.372, 8.954, -1.062], [-2.124, 2.953, -1.062], [-4.248, 6.048, 1.062], [-2.124, 7.501, 1.062], [0.0, 0.047, 1.062], [-6.372, 7.501, 1.062], [0.0, 6.048, 1.062], [-2.124, 1.5, 1.062], [-4.248, 4.501, 3.186], [-4.248, 10.502, 3.186], [0.0, 4.501, 3.186], [-2.124, 8.954, 3.186], [-6.372, 8.954, 3.186], [-2.124, 2.953, 3.186], [-4.248, 6.048, 5.309], [-2.124, 7.501, 5.309], [0.0, 0.047, 5.309], [-6.372, 7.501, 5.309], [0.0, 6.048, 5.309], [-2.124, 1.5, 5.309], [-6.348, 8.99, 7.371], [-4.221, 10.502, 7.386], [-2.138, 2.974, 7.43], [0.0, 4.514, 7.435], [-2.134, 8.91, 7.48], [-4.271, 4.493, 7.477], [0.045, 0.14, 9.416], [-6.274, 7.483, 9.419], [-0.024, 6.147, 9.503], [-2.111, 1.52, 9.557], [-2.19, 7.488, 9.65], [-4.234, 5.913, 9.718], [-6.287, 9.121, 11.352], [-0.018, 4.463, 11.501], [-4.156, 10.661, 11.533], [-2.121, 2.865, 11.772], [-4.314, 4.31, 11.903], [-2.256, 8.778, 11.946], [-5.846, 7.413, 13.288], [0.207, 0.494, 13.447], [0.53, 5.088, 13.958], [-3.586, 7.663, 14.07], [-5.844, 9.418, 14.303], [-1.734, 2.151, 14.337], [-4.27, 4.992, 14.535], [-1.613, 6.55, 14.664], [0.412, 2.705, 15.387], [-3.615, 10.24, 15.414], [2.694, 5.828, 15.405], [-1.446, 8.805, 15.481], [0.622, 7.346, 15.486], [-1.705, 4.312, 15.507], [-5.83, 7.22, 15.59], [0.57, 4.996, 16.841], [-5.918, 9.515, 16.841], [-3.676, 7.92, 16.865], [-5.718, 5.047, 16.878], [-3.692, 3.568, 16.89], [-1.581, 2.03, 16.895], [-1.593, 6.517, 16.921], [-7.954, 6.568, 16.899], [0.544, 2.774, 18.12], [2.675, 5.769, 18.125], [-3.706, 10.258, 18.123], [-1.57, 8.772, 18.142], [0.556, 7.267, 18.138], [-5.818, 7.277, 18.14], [-1.567, 4.281, 18.157], [-3.687, 5.768, 18.175], [-7.936, 6.508, 19.448], [-3.691, 3.515, 19.451], [-5.815, 9.521, 19.431], [-1.564, 6.519, 19.462], [-5.825, 5.018, 19.444], [-1.568, 2.015, 19.44], [-3.695, 8.014, 19.437], [0.566, 5.022, 19.433], [-3.692, 10.268, 20.733], [0.559, 7.261, 20.738], [-5.819, 7.268, 20.737], [-1.559, 4.265, 20.744], [-1.566, 8.765, 20.736], [2.684, 5.763, 20.73], [-3.692, 5.764, 20.754], [0.558, 2.768, 20.706], [-5.812, 5.012, 22.034], [-1.567, 2.013, 22.023], [-3.689, 8.015, 22.034], [0.558, 5.017, 22.026], [-3.688, 3.508, 22.039], [-7.938, 6.52, 22.022], [-1.568, 6.519, 22.045], [-5.814, 9.511, 22.014], [-1.566, 8.764, 23.333], [2.682, 5.766, 23.319], [-3.692, 5.759, 23.34], [0.558, 2.764, 23.289], [0.552, 7.263, 23.335], [-3.685, 10.264, 23.318], [-1.565, 4.268, 23.327], [-5.813, 7.256, 23.326], [-3.689, 3.501, 24.623], [-7.94, 6.508, 24.597], [-1.567, 6.513, 24.637], [-5.814, 9.523, 24.583], [-1.573, 2.008, 24.6], [-5.811, 5.009, 24.636], [0.565, 5.014, 24.614], [-3.688, 8.005, 24.619]]}}, {"contact_face": "(100)", "contact_strains_percent": [0.1, -5.6], "area_angstrom2": 76.5, "formula": "As21Cu57In39P18Pd27", "electron_barrier_eV": -0.01, "hole_barrier_eV": 0.77, "interface_energy_J_per_m2": 0.52, "k_mesh": [4, 4, 1], "largest_force_eV_per_angstrom": 0.041, "relaxation_settled": true, "thickest_mixed_layer_angstrom": 1.9, "contact_atoms": 84, "contact_atoms_over_3.6_angstrom_from_the_semiconductors": 50, "structure_from_the_learned_potential": {"lattice_angstrom": [[4.248, 6.001, 0.0], [-8.496, 6.001, 0.0], [2.938, -1.839, 40.91]], "species": ["Cu", "Cu", "Cu", "Cu", "Cu", "Cu", "Cu", "Cu", "Cu", "Cu", "Cu", "Cu", "Cu", "Cu", "Pd", "Pd", "Pd", "Pd", "Cu", "Pd", "Pd", "In", "As", "As", "As", "In", "In", "Pd", "P", "In", "In", "P", "P", "In", "In", "As", "As", "As", "In", "In", "P", "In", "In", "P", "In", "P", "As", "As", "As", "In", "In", "In", "In", "P", "In", "P", "In", "P", "As", "As", "As", "In", "In", "In", "In", "P", "In", "P", "In", "P", "As", "As", "As", "In", "In", "In", "In", "P", "In", "P", "In", "P", "As", "In", "In", "As", "In", "As", "In", "P", "In", "P", "In", "P", "Pd", "Pd", "In", "In", "Pd", "As", "As", "As", "In", "Pd", "Pd", "Pd", "Pd", "Cu", "Pd", "Cu", "Cu", "Cu", "Cu", "Cu", "Cu", "Cu", "Cu", "Cu", "Cu", "Cu", "Cu", "Cu", "Cu", "Cu", "Cu", "Cu", "Pd", "Pd", "Pd", "Pd", "Pd", "Pd", "Cu", "Cu", "Cu", "Cu", "Cu", "Cu", "Cu", "Cu", "Cu", "Cu", "Cu", "Cu", "Cu", "Cu", "Cu", "Cu", "Cu", "Cu", "Pd", "Pd", "Pd", "Pd", "Pd", "Pd", "Cu", "Cu", "Cu", "Cu", "Cu", "Cu"], "cartesian_positions_angstrom": [[-0.899, 3.686, -17.678], [1.568, 4.15, -17.624], [1.237, 6.586, -17.63], [-1.234, 6.128, -17.603], [-6.255, 5.195, -17.511], [-3.276, 3.068, -17.556], [-4.151, 8.201, -17.487], [-3.698, 5.635, -17.518], [-1.582, 8.624, -17.514], [-4.506, 10.737, -17.478], [-6.672, 7.693, -17.455], [-0.646, 1.219, -17.484], [-4.687, 4.067, -15.867], [-2.632, 7.143, -15.761], [-3.014, 9.727, -15.622], [-0.037, 7.399, -15.625], [0.366, 2.974, -15.619], [-5.237, 6.665, -15.598], [-7.842, 6.307, -15.571], [-2.031, 4.576, -15.555], [2.327, 5.504, -15.515], [-1.893, 2.038, -14.508], [0.098, 5.2, -14.462], [-3.793, 5.401, -14.054], [-4.539, 10.501, -13.903], [-6.383, 8.37, -13.855], [-1.182, 8.889, -13.696], [-3.706, 7.942, -13.466], [-2.108, 1.538, -11.866], [0.054, 6.008, -11.831], [4.15, 5.96, -11.664], [-2.056, 7.57, -11.618], [-6.486, 7.417, -11.504], [-4.299, 6.092, -11.48], [-2.064, 2.894, -9.666], [-0.004, 4.522, -9.639], [-4.273, 10.46, -9.527], [-4.175, 4.461, -9.488], [-2.106, 8.995, -9.498], [2.083, 2.958, -9.471], [2.123, 7.514, -7.48], [0.008, 6.041, -7.455], [-0.022, 0.045, -7.423], [-2.104, 7.504, -7.421], [-4.228, 6.077, -7.394], [-6.382, 7.474, -7.4], [-4.248, 4.501, -5.309], [-4.248, 10.502, -5.309], [0.0, 4.501, -5.309], [-2.124, 8.954, -5.309], [-6.372, 8.954, -5.309], [-2.124, 2.953, -5.309], [-4.248, 6.048, -3.186], [-2.124, 7.501, -3.186], [0.0, 0.047, -3.186], [-6.372, 7.501, -3.186], [0.0, 6.048, -3.186], [-2.124, 1.5, -3.186], [-4.248, 4.501, -1.062], [-4.248, 10.502, -1.062], [0.0, 4.501, -1.062], [-2.124, 8.954, -1.062], [-6.372, 8.954, -1.062], [-2.124, 2.953, -1.062], [-4.248, 6.048, 1.062], [-2.124, 7.501, 1.062], [0.0, 0.047, 1.062], [-6.372, 7.501, 1.062], [0.0, 6.048, 1.062], [-2.124, 1.5, 1.062], [-4.248, 4.501, 3.186], [-4.248, 10.502, 3.186], [0.0, 4.501, 3.186], [-2.124, 8.954, 3.186], [-6.372, 8.954, 3.186], [-2.124, 2.953, 3.186], [-4.248, 6.048, 5.309], [-2.124, 7.501, 5.309], [0.0, 0.047, 5.309], [-6.372, 7.501, 5.309], [0.0, 6.048, 5.309], [-2.124, 1.5, 5.309], [-4.241, 4.391, 7.332], [-6.332, 8.974, 7.4], [-2.189, 8.969, 7.414], [0.025, 4.476, 7.444], [-2.088, 2.902, 7.458], [-4.278, 10.586, 7.539], [-4.237, 5.853, 9.447], [-6.369, 7.366, 9.444], [0.098, 6.122, 9.463], [-2.163, 7.418, 9.463], [-0.178, 0.207, 9.675], [-2.254, 1.812, 9.762], [-3.114, 3.548, 11.266], [-6.087, 5.402, 11.56], [-1.492, 8.707, 11.596], [-6.053, 8.386, 11.704], [-1.248, 5.907, 11.848], [-4.327, 10.673, 11.94], [0.938, 4.786, 11.964], [-3.675, 5.741, 12.239], [-1.753, 2.308, 13.17], [2.61, 5.754, 13.634], [-2.843, 9.782, 13.746], [0.714, 2.878, 13.74], [-0.051, 7.825, 13.748], [-7.617, 6.317, 13.8], [-5.132, 6.874, 13.842], [-2.541, 7.249, 13.93], [-4.638, 4.312, 13.927], [-2.234, 4.768, 14.031], [-5.31, 9.342, 14.094], [0.102, 5.34, 14.094], [-0.477, 1.323, 15.67], [-1.483, 8.824, 15.73], [1.323, 6.816, 15.728], [-4.335, 10.86, 15.733], [-6.137, 5.325, 15.746], [-3.255, 3.279, 15.75], [-0.814, 3.78, 15.766], [-3.658, 5.798, 15.772], [-6.509, 7.825, 15.771], [-3.929, 8.294, 15.788], [1.658, 4.341, 15.803], [-1.2, 6.343, 15.833], [2.729, 5.836, 17.644], [-2.918, 9.818, 17.638], [-0.085, 7.821, 17.665], [0.593, 2.82, 17.668], [-5.054, 6.818, 17.652], [-2.225, 4.804, 17.662], [-1.87, 2.314, 17.662], [-7.538, 6.323, 17.648], [-4.696, 4.314, 17.663], [0.248, 5.325, 17.695], [-5.407, 9.326, 17.652], [-2.569, 7.314, 17.704], [1.304, 6.83, 19.585], [-4.344, 10.818, 19.532], [-1.495, 8.809, 19.558], [-0.836, 3.836, 19.582], [-6.47, 7.819, 19.542], [-3.621, 5.803, 19.564], [-0.471, 1.325, 19.554], [-6.105, 5.312, 19.536], [-3.284, 3.318, 19.595], [1.661, 4.332, 19.549], [-3.982, 8.314, 19.545], [-1.161, 6.32, 19.593], [2.742, 5.82, 21.448], [-2.904, 9.818, 21.43], [-0.109, 7.831, 21.529], [0.594, 2.824, 21.426], [-5.042, 6.799, 21.433], [-2.237, 4.834, 21.538], [-1.875, 2.322, 21.501], [-7.521, 6.312, 21.403], [-4.704, 4.322, 21.478], [0.247, 5.33, 21.482], [-5.401, 9.315, 21.387], [-2.572, 7.321, 21.476]]}, "structure_relaxed_in_r2scan": {"lattice_angstrom": [[4.248, 6.001, 0.0], [-8.496, 6.001, 0.0], [2.947, -1.845, 40.944]], "species": ["Cu", "Cu", "Cu", "Cu", "Cu", "Cu", "Cu", "Cu", "Cu", "Cu", "Cu", "Cu", "Cu", "Cu", "Pd", "Pd", "Pd", "Pd", "Cu", "Pd", "Pd", "In", "As", "As", "As", "In", "In", "Pd", "P", "In", "In", "P", "P", "In", "In", "As", "As", "As", "In", "In", "P", "In", "In", "P", "In", "P", "As", "As", "As", "In", "In", "In", "In", "P", "In", "P", "In", "P", "As", "As", "As", "In", "In", "In", "In", "P", "In", "P", "In", "P", "As", "As", "As", "In", "In", "In", "In", "P", "In", "P", "In", "P", "As", "In", "In", "As", "In", "As", "In", "P", "In", "P", "In", "P", "Pd", "Pd", "In", "In", "Pd", "As", "As", "As", "In", "Pd", "Pd", "Pd", "Pd", "Cu", "Pd", "Cu", "Cu", "Cu", "Cu", "Cu", "Cu", "Cu", "Cu", "Cu", "Cu", "Cu", "Cu", "Cu", "Cu", "Cu", "Cu", "Cu", "Pd", "Pd", "Pd", "Pd", "Pd", "Pd", "Cu", "Cu", "Cu", "Cu", "Cu", "Cu", "Cu", "Cu", "Cu", "Cu", "Cu", "Cu", "Cu", "Cu", "Cu", "Cu", "Cu", "Cu", "Pd", "Pd", "Pd", "Pd", "Pd", "Pd", "Cu", "Cu", "Cu", "Cu", "Cu", "Cu"], "cartesian_positions_angstrom": [[-0.91, 3.688, -17.684], [1.556, 4.154, -17.63], [1.22, 6.591, -17.632], [-1.243, 6.13, -17.608], [-6.26, 5.191, -17.521], [-3.282, 3.064, -17.57], [-4.155, 8.196, -17.485], [-3.7, 5.637, -17.526], [-1.599, 8.61, -17.527], [-4.511, 10.732, -17.482], [-6.667, 7.687, -17.441], [-0.655, 1.219, -17.484], [-4.692, 4.048, -15.899], [-2.639, 7.13, -15.76], [-3.012, 9.715, -15.636], [-0.061, 7.402, -15.625], [0.347, 2.953, -15.641], [-5.221, 6.642, -15.6], [-7.821, 6.303, -15.591], [-2.054, 4.572, -15.58], [2.34, 5.55, -15.547], [-1.925, 2.063, -14.508], [0.102, 5.174, -14.465], [-3.825, 5.333, -14.032], [-4.497, 10.571, -13.903], [-6.33, 8.435, -13.91], [-1.203, 8.911, -13.692], [-3.698, 7.935, -13.467], [-2.118, 1.532, -11.845], [0.06, 5.983, -11.865], [4.167, 5.989, -11.671], [-2.045, 7.545, -11.596], [-6.473, 7.452, -11.518], [-4.296, 6.114, -11.47], [-2.064, 2.888, -9.665], [-0.005, 4.525, -9.639], [-4.266, 10.468, -9.534], [-4.182, 4.46, -9.492], [-2.106, 8.989, -9.5], [2.086, 2.961, -9.478], [2.126, 7.515, -7.468], [0.008, 6.035, -7.469], [-0.018, 0.04, -7.434], [-2.106, 7.503, -7.413], [-4.232, 6.069, -7.409], [-6.382, 7.48, -7.396], [-4.248, 4.501, -5.309], [-4.248, 10.502, -5.309], [0.0, 4.501, -5.309], [-2.124, 8.954, -5.309], [-6.372, 8.954, -5.309], [-2.124, 2.953, -5.309], [-4.248, 6.048, -3.186], [-2.124, 7.501, -3.186], [0.0, 0.047, -3.186], [-6.372, 7.501, -3.186], [0.0, 6.048, -3.186], [-2.124, 1.5, -3.186], [-4.248, 4.501, -1.062], [-4.248, 10.502, -1.062], [0.0, 4.501, -1.062], [-2.124, 8.954, -1.062], [-6.372, 8.954, -1.062], [-2.124, 2.953, -1.062], [-4.248, 6.048, 1.062], [-2.124, 7.501, 1.062], [0.0, 0.047, 1.062], [-6.372, 7.501, 1.062], [0.0, 6.048, 1.062], [-2.124, 1.5, 1.062], [-4.248, 4.501, 3.186], [-4.248, 10.502, 3.186], [0.0, 4.501, 3.186], [-2.124, 8.954, 3.186], [-6.372, 8.954, 3.186], [-2.124, 2.953, 3.186], [-4.248, 6.048, 5.309], [-2.124, 7.501, 5.309], [0.0, 0.047, 5.309], [-6.372, 7.501, 5.309], [0.0, 6.048, 5.309], [-2.124, 1.5, 5.309], [-4.246, 4.399, 7.322], [-6.328, 8.994, 7.389], [-2.184, 8.962, 7.432], [0.019, 4.491, 7.439], [-2.093, 2.912, 7.452], [-4.269, 10.598, 7.526], [-4.26, 5.852, 9.458], [-6.369, 7.388, 9.401], [0.1, 6.122, 9.483], [-2.172, 7.422, 9.487], [-0.174, 0.235, 9.662], [-2.253, 1.818, 9.743], [-3.039, 3.534, 11.254], [-6.107, 5.383, 11.566], [-1.446, 8.718, 11.617], [-6.061, 8.404, 11.689], [-1.256, 5.902, 11.846], [-4.35, 10.712, 11.904], [0.931, 4.759, 11.962], [-3.69, 5.706, 12.233], [-1.729, 2.284, 13.169], [2.592, 5.736, 13.645], [-2.878, 9.793, 13.733], [0.726, 2.865, 13.764], [-0.036, 7.815, 13.771], [-7.631, 6.318, 13.773], [-5.14, 6.875, 13.83], [-2.542, 7.247, 13.909], [-4.668, 4.298, 13.932], [-2.252, 4.742, 14.003], [-5.319, 9.33, 14.12], [0.091, 5.33, 14.097], [-0.467, 1.312, 15.674], [-1.501, 8.819, 15.711], [1.328, 6.805, 15.732], [-4.333, 10.863, 15.727], [-6.144, 5.322, 15.746], [-3.262, 3.278, 15.753], [-0.82, 3.777, 15.756], [-3.662, 5.794, 15.753], [-6.5, 7.811, 15.771], [-3.922, 8.289, 15.786], [1.658, 4.335, 15.809], [-1.211, 6.336, 15.82], [2.732, 5.83, 17.649], [-2.918, 9.819, 17.647], [-0.091, 7.82, 17.655], [0.588, 2.819, 17.665], [-5.05, 6.808, 17.658], [-2.227, 4.799, 17.663], [-1.87, 2.307, 17.66], [-7.539, 6.32, 17.654], [-4.697, 4.309, 17.653], [0.247, 5.323, 17.688], [-5.406, 9.319, 17.656], [-2.57, 7.309, 17.702], [1.303, 6.828, 19.594], [-4.342, 10.815, 19.547], [-1.496, 8.806, 19.574], [-0.835, 3.832, 19.594], [-6.471, 7.813, 19.554], [-3.618, 5.796, 19.58], [-0.468, 1.325, 19.567], [-6.1, 5.305, 19.552], [-3.283, 3.312, 19.608], [1.657, 4.33, 19.562], [-3.976, 8.306, 19.56], [-1.156, 6.318, 19.604], [2.742, 5.815, 21.467], [-2.907, 9.814, 21.461], [-0.106, 7.824, 21.553], [0.594, 2.821, 21.45], [-5.04, 6.793, 21.461], [-2.233, 4.831, 21.563], [-1.872, 2.314, 21.537], [-7.518, 6.307, 21.43], [-4.704, 4.318, 21.517], [0.247, 5.324, 21.511], [-5.403, 9.31, 21.415], [-2.57, 7.316, 21.514]]}}], "notes_on_the_results": {"notes": ["at electron barriers under 0.10 eV the Fermi level is inside r²SCAN's own conduction band, whose electrons may hold the barrier up", "in all of its cells the two crystals have mixed, so the interface isn't abrupt: the barrier there is that of the mixed layer found, and not of the contact's own crystal and face, and the interface energy includes the heat of that reaction, as far as this thin cell and short search let it go", "the search could add or remove atoms at the chemical potentials given, as if from a reservoir, and the interface energy includes what that gained; had the two crystals been their only source, with pure elements left over or the alloy's proportions shifted, the same cells would give 0.74 J/m², or less if those elements reacted in turn"]}, "run_times": ["structure search with the learned potential PET-MAD, 3 runs (106 to 175 atoms): 687 to 1,031 s each on 16 vCPUs (AMD EPYC).", "r²SCAN relaxation in our DFT code, 2 runs (162 to 175 atoms): 554 to 849 s each on 16 vCPUs (Intel Xeon).", "r²SCAN single point in our DFT code (175 atoms): 1,159 s on 60 vCPUs (AMD EPYC).", "r²SCAN single point in our DFT code (162 atoms): 290 s on 60 vCPUs (AMD EPYC)."]}